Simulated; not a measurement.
{"step": "TaH2(NH3)Cp2* → TaH2(NH2)Cp2* + H*", "abbreviations": {"Cp": "cyclopentadienyl, C5H5"}, "face": "ε-TaN(10-11)", "about": "Part of a network of reactions for the thermal atomic layer deposition of TaN on itself. The slab was cut from the crystal at rev-vdW-DF2's lattice (a = 5.210, c = 2.913 Å), and is 9.2 Å thick, with its lowest 58% of atoms held and N outermost. In rev-vdW-DF2 it had the lowest surface energy of 12 endings with the film's own formula, of 4 low-index faces that aren't polar, each in its smallest cell. In rev-vdW-DF2's tests of this slab with Cl, CO and an adatom, a finer k-mesh than the energies' moved an energy of adsorption by up to 0.02 eV (0.7%), a wider cell (where the site was the same) by 0.006 eV (0.3%), and more held layers by 0.03 eV (1.1%), where the percentages are of those energies' mean size. Vibrations are taken on a rigid slab, so by the reduced mass the stretch of a bond to one of its N, other than H's, can be a quarter or more too low. The film is taken to be this form of the crystal, though it may grow in another, or be amorphous.", "method": "Plane-wave PAW DFT in our DFT code. rev-vdW-DF2 made the structures and vibrations, from starts that learned potentials proposed, and r²SCAN+rVV10, optB88-vdW and RPBE are single points on those structures. optB88-vdW is close kin to rev-vdW-DF2, so their agreement shows little, and RPBE has no dispersion, so it binds large fragments too weakly. A star marks what is adsorbed. Each fragment is alone in its cell on a clean face, where a film that grows is crowded and rough. Energies are electronic, with no zero-point energy unless they say so. The slab is Ta84N84, with its lowest 98 atoms held, in a cell of 1.96 nm² by 27.5 Å, with a dipole correction. Its k-mesh is 2×2 shifted for structures and 2×2 shifted for energies, which are extrapolated from a Gaussian smearing of 0.2 eV. Each energy had a search for lower electronic states. rev-vdW-DF2's also tested for a magnet, and the other methods have spin only where it found one. Wavenumbers are with the slab held still, so by the reduced mass the stretch of a bond to one of its atoms is too low, by up to about half where that atom is much the lighter. Reactants and products are each at their lowest found, and apart, from runs that aren't among those timed here. Atoms count as bonded within 1.22 times the sum of their covalent radii plus 0.1 Å, and hollows of different stacking aren't told apart.", "search": "The learned potential PET-MAD began 18 scans and 40 guesses with the bonds half made, and refined the lowest, which it also tried at 24 other places. Another learned potential climbed from 32 copies of the lowest tops. DFT tried 3 of the lowest paths, and a lower one may exist. Moves between sites and conformers are taken to be faster than the step. One calculator jumped between all these structures, which is the likely cause of any warning on its trajectory's energy.", "known_errors": ["Against 15 barriers of small molecules on Ru, Rh, Ir and NiAl, derived from measurements (three are those of functionals that match molecular beams, one of them RPBE), the mean absolute error was 0.41 eV (46% of the mean size) in rev-vdW-DF2, 0.50 (55%) in r²SCAN+rVV10, 0.35 (39%) in optB88-vdW and 0.16 (18%) in RPBE. On average rev-vdW-DF2 put the 7 from the gas 0.56 eV (77%) too low, the 5 splittings on the surface 0.29 eV (31%) too low and the 3 recombinations 0.28 eV (22%) too high. In rev-vdW-DF2, 29 differences between them of over 0.2 eV (0.87 on average) were 58% off, and 86% had the right sign. So rev-vdW-DF2 missed our pass mark (0.2 eV and 25%, with differences under 50% off and 85% right in sign). RPBE met it. Trends between faces are barely tested. No measured case had a halogen, a precursor or a large ligand, or was on Mo or a silicide.", "In all 26 whole reactions that were checked against tabulated enthalpies (of metal halides, carbonyls and RuO₄), all four methods put the way from the gaseous precursor to the film too far uphill, by a mean 1.6 to 1.9 eV a molecule (47% to 57% of the mean size). Their spread doesn't show this error, and how it's shared among the steps is unknown.", "A random 162 steps were searched again on PET-MAD alone, about three times as hard and from another seed. In rev-vdW-DF2 its top was over 0.1 eV lower (about 14% of a typical barrier) in 24, and that much higher in 11. Only 10 of the lower ones were converged saddles that lead to the products, and those were at most 0.5 eV lower.", "As a test of the program alone, VASP made r²SCAN+rVV10 single points on the same structures for 1099 steps of smaller fragments without spin. Its barriers differed from our DFT code's by a mean 0.004 eV (0.6% of their mean size), and by at most 0.03."], "outcome": "The top is a saddle that was converged on DFT's forces, with a negative curvature along its mode. DFT relaxations from its two sides gave the structures before and after it. Those could stop at 0.05 eV/Å, so either may be a shelf and no true minimum. The saddle's mode hardly changes the reacting N–H distance, so it's mainly another motion, such as a turn, a slide or an approach to the slab.", "top_above_the_reactants_eV": {"r²SCAN+rVV10": 1.61, "optB88-vdW": 1.46, "RPBE": 1.34}, "reaction_energy_eV": {"rev-vdW-DF2": -1.38, "r²SCAN+rVV10": -1.44, "optB88-vdW": -1.45, "RPBE": -1.21, "range": "0.24 eV, 18% of their mean size (0.07 eV without RPBE)", "signs": "agree"}, "rates": {"about": "By transition-state theory, at kT/h over the highest in free energy of the top and the two sides, with no tunnelling, diffusion or count of equivalent paths. Where two fragments meet, a constant is per site, and is to be multiplied by both coverages. The adsorbate's atoms vibrate harmonically on a rigid slab, with imaginary modes and those under 50 cm⁻¹ raised to that, which understates the entropy of what is loosely bound.", "°C": [200, 300, 400], "forward": {"rev-vdW-DF2_zero_point_change_to_the_top_eV": -0.22, "rev-vdW-DF2_prefactor_over_the_top_at_300_°C_per_s": "5.9e+13", "log10_rate_constant_per_s": {"rev-vdW-DF2": [0.0, 2.5, 4.2], "r²SCAN+rVV10": [-1.1, 1.5, 3.5], "optB88-vdW": [0.4, 2.9, 4.6], "RPBE": [1.8, 3.9, 5.5], "range": [2.9, 2.4, 2.0], "range_without_RPBE": [1.5, 1.4, 1.1]}}, "backward": {"rev-vdW-DF2_zero_point_change_to_the_top_eV": -0.12, "rev-vdW-DF2_prefactor_over_the_top_at_300_°C_per_s": "5.2e+13", "log10_rate_constant_per_s": {"rev-vdW-DF2": [-15.9, -10.6, -6.9], "r²SCAN+rVV10": [-17.7, -12.1, -8.2], "optB88-vdW": [-16.1, -10.8, -7.1], "RPBE": [-12.3, -7.7, -4.4], "range": [5.4, 4.4, 3.8], "range_without_RPBE": [1.8, 1.5, 1.3]}}}, "in_rev-vdW-DF2": {"apart": {"TaH2(NH3)Cp2*": "Ta to 1 N and 2 Ta; C to 1 Ta (×3); C to 2 Ta; H to 1 Ta (×2)", "TaH2(NH2)Cp2*": "Ta to 1 N and 4 Ta; C to 1 Ta (×2); H to 1 Ta (×2); H to 2 Ta; N to 1 Ta", "H*": "H to 2 Ta"}, "along_the_path": {"before": {"eV_against_the_top_on_the_structures_mesh": -1.26, "parting_N24–H27_Å": 1.04, "bonded": "Ta to 1 N and 3 Ta; C to 1 Ta (×2); H to 1 Ta (×2); H to 2 Ta"}, "top": {"eV_against_the_top_on_the_structures_mesh": 0.0, "parting_N24–H27_Å": 2.62, "bonded": "Ta to 1 N and 2 Ta; C to 1 Ta (×2); H to 1 Ta (×2); H to 2 Ta; H to 1 N and 1 Ta"}, "after": {"eV_against_the_top_on_the_structures_mesh": -1.54, "parting_N24–H27_Å": 3.04, "bonded": "Ta to 1 N and 2 Ta; C to 1 Ta (×2); H to 1 Ta (×2); H to 2 Ta (×2)"}}, "at_the_top": {"bonds_to_the_slab_Å": {"Ta1–N(s)": [2.18], "Ta1–Ta(s)": [2.99, 3.11], "C2–Ta(s)": [2.38], "H3–Ta(s)": [2.11], "C16–Ta(s)": [2.41], "H22–Ta(s)": [1.97], "H23–Ta(s)": [1.93, 2.02], "H27–N(s)": [1.24], "H27–Ta(s)": [2.01]}, "own_bonds_Å": {"Ta1–C2": 2.29, "C2–H3": 1.16, "Ta1–C4": 2.34, "C2–C4": 1.46, "Ta1–C6": 2.47, "C4–C6": 1.42, "Ta1–C8": 2.52, "C6–C8": 1.41, "Ta1–C10": 2.42, "C2–C10": 1.45, "C8–C10": 1.42, "Ta1–C14": 2.58, "C12–C14": 1.41, "C14–C16": 1.48, "C16–C18": 1.43, "C12–C20": 1.41, "C18–C20": 1.4, "Ta1–H22": 1.92, "Ta1–H23": 2.1, "Ta1–N24": 2.03}, "bader_charge_e": -0.66, "bader_charges_e": {"Ta1": 1.96, "C2": -0.38, "C4": -0.17, "C6": -0.1, "C8": -0.11, "C10": -0.14, "C12": -0.04, "C14": -0.22, "C16": -0.31, "C18": -0.03, "C20": -0.04, "N24": -1.2}, "work_function_eV": {"clean": 4.27, "with_it": 3.83}, "d_band_centre_of_the_bonded_atoms_when_clean_eV": 0.88, "largest_move_of_a_slab_atom_Å": 0.16, "wavenumbers_cm-1": "851i 49 60 67 82 113 116 119 135 146 182 198 225 254 259 273 318 339 367 443 558 568 577 618 626 644 682 692 722 769 777 795 804 807 823 827 828 838 853 869 882 903 906 936 972 986 1008 1032 1056 1062 1070 1093 1104 1123 1183 1199 1232 1286 1288 1356 1359 1368 1404 1410 1411 1446 1450 1471 1490 2271 3024 3093 3109 3111 3127 3129 3141 3145 3157 3335 3494", "structure_Å": "Ta1 0.00 0.00 1.66; C2 0.76 -2.15 1.80; H3 1.16 -3.03 1.16; C4 1.65 -1.34 2.62; H5 2.69 -1.13 2.38; C6 0.94 -0.90 3.76; H7 1.32 -0.23 4.52; C8 -0.37 -1.43 3.69; H9 -1.15 -1.25 4.42; C10 -0.50 -2.20 2.51; H11 -1.38 -2.76 2.18; C12 -1.79 1.65 3.72; H13 -1.12 1.38 4.54; C14 -2.23 0.78 2.70; H15 -2.43 -0.28 2.87; C16 -3.17 1.55 1.86; H17 -4.08 1.05 1.52; C18 -3.22 2.86 2.44; H19 -3.84 3.68 2.07; C20 -2.32 2.94 3.51; H21 -2.10 3.83 4.09; H22 -1.62 -0.68 0.87; H23 -0.80 1.41 0.32; N24 0.79 1.77 2.27; H25 1.73 2.05 1.99; H26 0.43 2.40 2.99; H27 1.99 2.43 0.05; Ta(s) 0.17 0.99 -1.29; Ta(s) 1.06 -1.75 -0.52; N(s) 1.54 0.19 0.13; Ta(s) -2.58 1.99 -0.44; Ta(s) -2.28 -1.44 -0.82; N(s) 1.21 2.80 -0.83; Ta(s) 3.22 3.91 -0.54"}}, "notes": ["Whatever has over nine atoms other than H is in a wider cell than the rest. Each energy is taken against its own cell's clean slab."], "doubts": ["Some of these results are doubtful; see the notes after them."], "notes_on_the_results": {"doubts": ["TaH2(NH3)Cp2* has a ring that lies on the slab, and holds its Ta by only one carbon, so it's well on the way to splitting."]}, "run_times": ["a search for a fragment's poses with the learned potential PET-MAD (195 atoms): 3,911 s on 16 vCPUs (Intel Xeon).", "a search for a step's saddles with the learned potential PET-MAD (195 atoms): 5,872 s on 16 vCPUs (AMD EPYC).", "rev-vdW-DF2 search for a saddle and its ends in our DFT code, with the learned potential PET-MAD choosing the steps, 2 runs (195 atoms): 4,069 to 19,724 s each on 16 vCPUs (AMD EPYC, Intel Xeon).", "rev-vdW-DF2 relaxation of a slab in our DFT code (168 atoms): 202 s on 16 vCPUs (Intel Xeon).", "a run of our DFT code that needed more memory, 2 runs (168 to 195 atoms): 312 to 374 s each on 16 vCPUs (AMD EPYC, Intel Xeon).", "rev-vdW-DF2 single point on a slab in our DFT code, with a search for lower electronic states, 2 runs (168 to 195 atoms): 583 to 890 s each on 32 vCPUs (AMD EPYC).", "r²SCAN+rVV10 single point on a slab in our DFT code, with a search for lower electronic states, 2 runs (168 to 195 atoms): 534 to 1,000 s each on 16 vCPUs (AMD EPYC, Intel Xeon).", "optB88-vdW single point on a slab in our DFT code, with a search for lower electronic states, 2 runs (168 to 195 atoms): 392 to 496 s each on 16 vCPUs (Intel Xeon).", "RPBE single point on a slab in our DFT code, with a search for lower electronic states, 2 runs (168 to 195 atoms): 297 to 431 s each on 16 vCPUs (AMD EPYC, Intel Xeon).", "rev-vdW-DF2 single point on a slab in our DFT code, with a search for lower electronic states (168 atoms): 192 s on 16 vCPUs (AMD EPYC).", "searches for saddles and their ends with a learned potential, and not DFT (195 atoms): 40 s on one shared H100.", "rev-vdW-DF2 force constants of an adsorbate by finite differences in our DFT code, 5 runs (195 atoms): 3,258 to 8,442 s each on 16 vCPUs (AMD EPYC, Intel Xeon)."]}